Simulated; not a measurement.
{"formula": "BAs", "space_group": "F-43m", "property": "a first look at the mean thermal expansion and, from orthorhombic up, each axis's", "method": {"name": "quasi-harmonic phonons in a learned potential, starting from the crystal as relaxed in r²SCAN", "program": "the learned potential PET-MAD", "settings": {"potential": "PET-MAD"}, "run_in": "PET-MAD", "by_quantity": ["bulk modulus: PET-MAD, Reuss's bound at 300 K, on a structure that the potential relaxed and DFT didn't", "Grüneisen parameter, linear thermal expansion: PET-MAD, quasi-harmonic to first order, on a structure that the potential relaxed and DFT didn't, at 300 K", "heat capacity: PET-MAD, quasi-harmonic to first order, at constant pressure, on a structure that the potential relaxed and DFT didn't, at 300 K", "mean linear thermal expansion: PET-MAD, quasi-harmonic to first order, on a structure that the potential relaxed and DFT didn't"], "in_general": "The potential, not DFT, relaxes the crystal, whose phonons are calculated with it pulled and pushed. Grüneisen's relation gives the expansion, at the volume of 0 K. A potential's phonons can change erratically with strain. Which axis expands most is often wrong. The potential gives the forces and stresses. Our own scripts relax the crystal and take its compliance and force constants by finite differences, phonopy interpolates those, and the scripts sum over the modes.", "caveats": ["This first-order formula was chosen here over the full quasi-harmonic one because it matched measured expansions better, and this crystal may have been among those compared."]}, "values": {"mean_linear_thermal_expansion_at_300_K_by_a_learned_potential_in_10⁻⁶/K": 5.3, "mean_linear_thermal_expansion_from_300_to_1000_K_by_a_learned_potential_in_10⁻⁶/K": 7.2, "mean_Grüneisen_parameter_at_300_K_by_a_learned_potential": 0.94, "thermal_pressure_coefficient_at_300_K_by_a_learned_potential_in_MPa/K": 1.98, "Reuss_bulk_modulus_at_300_K_by_a_learned_potential_in_GPa": "124.4 (and 129.8 at 0 K without vibrations)", "heat_capacity_at_constant_pressure_at_300_K_by_a_learned_potential_in_J/(K·mol_of_atoms)": 17.6, "thermal_expansion_along_a_at_300_K_by_a_learned_potential_in_10⁻⁶/K": 5.3, "thermal_expansion_along_b_at_300_K_by_a_learned_potential_in_10⁻⁶/K": 5.3, "thermal_expansion_along_c_at_300_K_by_a_learned_potential_in_10⁻⁶/K": 5.3}, "structure": {"cell": {"a": 4.784}, "sites": [["B", "4a", 0, 0, 0], ["As", "4c", 0.25, 0.25, 0.25]], "relaxed_in": "r²SCAN", "starting_structure": "a measured one from the Crystallography Open Database"}, "notes_on_the_results": {"notes": ["Thermal expansion, quasi-harmonic to first order, in the learned potential PET-MAD, which learned r²SCAN. The potential itself relaxed the crystal, to 13.69 Å³ per atom, and every value here is for that structure, which DFT didn't relax. The phonons are on a dense mesh, with the crystal pulled and pushed a little. It leaves out electrons, spins, defects, melting and other changes of phase, and any anharmonicity beyond the modes' shift with strain.", "At 300 K the mean linear coefficient is 5.3 × 10⁻⁶/K. The mean coefficient is 1.4 at 100 K, 3.5 at 200 K, 6.3 at 400 K, 6.9 at 500 K, 7.6 at 700 K, 8.0 at 1000 K and 8.1 at 1300 K, and averages 7.2 from 300 to 1000 K. The modes and the stiffness are kept as at 0 K, so a real crystal's coefficient usually rises further when hot.", "At 300 K the coefficient is the mean Grüneisen parameter, 0.94, times the heat capacity, 2.11 J/(K cm³), over three times the bulk modulus, 125.5 GPa by Reuss's bound, all at the volume that zero-point motion gives at 0 K. The first two multiply to the thermal pressure coefficient, by which the pressure rises at fixed volume: 1.98 MPa/K.", "The lower half of the modes, at 202 cm⁻¹ on average and with 94% of their kinetic energy on As, have a Grüneisen parameter of 0.70, and add 2.6 × 10⁻⁶/K to the mean coefficient. For the upper half (638 cm⁻¹, 94% on B) those are 1.39 and 2.7.", "Zero-point motion changes the static crystal's volume by +0.89%, and warming to 300 K by a further +0.22%. That takes the bulk modulus from the static crystal's 129.8 GPa to 124.4. The heat capacity at 300 K is 17.5 J/(K·mol of atoms) at constant volume, and 17.6 at constant pressure."]}, "run_times": {"this_calculation": ["The learned potential PET-MAD, relaxation (2 atoms): 17 s on 4 vCPUs (AMD EPYC).", "The learned potential PET-MAD, relaxation, and quasi-harmonic phonons in supercells (2-atom unit cell): 28 s on 4 vCPUs (AMD EPYC).", "Together these used 3.0 vCPU-minutes."]}}